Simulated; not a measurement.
{"formula": "Li5PuO5", "space_group": "C2/m", "property": "Bader charges", "method": {"name": "r²SCAN+U (U = 1 eV on Pu), with Bader's analysis of the density", "program": "our DFT code", "known_error": "In our tests on over 100 crystals, our DFT code's and VASP's mean charges of an element differed by 0.01 e in the median, and by about 0.3 e at most, in perchlorates, where our DFT code's match a calculation with all the electrons."}, "notes": ["Sites are numbered by element in the order of the structure's list, and are given only where an element's atoms differ by 0.05 e or more.", "A Bader charge is not an oxidation state: in a salt it's usually smaller, and in an alloy it also counts how the atoms share the space.", "Our own script averages the atoms' charges, and gives any maximum of the density on a bond between two like atoms of a non-metal or metalloid to those atoms.", "The values leave out spin–orbit coupling.", "The remaining notes are on the crystal's structure and ground state.", "r²SCAN+U can choose the wrong magnetic order, or give one to a crystal that really has none."], "caution": "The crystal's structure or ground state is in some doubt; see the notes after the results.", "values": {"mean_charges_e": {"Li": 0.9, "Pu": 2.52, "O": -1.4}, "charges_of_unlike_sites_e": {"O1": -1.34, "O2": -1.45, "O3": -1.38}, "mean_basin_volumes_Å3": {"Li": 3.4, "Pu": 14.3, "O": 17.6}}, "structure": {"cell": {"a": 9.925, "b": 4.321, "c": 6.008, "beta": 111.01}, "sites": [["Li", "2a", 0, 0, 0], ["Li", "4i", 0.2859, 0, 0.159], ["Li", "4i", 0.313, 0, 0.6382], ["Pu", "2c", 0, 0, 0.5], ["O", "2d", 0, 0.5, 0.5], ["O", "4i", 0.149, 0, 0.3183], ["O", "4i", 0.1707, 0, 0.824]], "relaxed_in": "r²SCAN+U (U = 1 eV on Pu)", "starting_structure": "a calculated one from the Alexandria database"}, "ground_state": {"method": "r²SCAN+U", "program": "our DFT code", "energy_above_hull_meV_per_atom": 18, "magnetic_order": "antiferromagnetic"}, "notes_on_the_results": {"notes": ["The remaining notes are on the crystal's structure and ground state.", "The ground state's moments on plutonium are the spins alone, without the orbital moments that spin–orbit coupling brings. The real moments on plutonium, and their order, may be quite different, or they may vanish."]}, "run_times": {"this_property": ["Our DFT code, r²SCAN+U single point with Bader charges (22 atoms, 144 k-points, spin-polarised): 47 s on 16 vCPUs (Intel Xeon)."]}}